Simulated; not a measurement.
{"formula": "Yb2Cu3(TeO3)4Cl4", "space_group": "P-1", "property": "band gap and magnetic moments under pressure", "method": {"name": "r²SCAN+rVV10, from cells of slightly less and more volume with the shape and atoms relaxed, at 0 K", "program": "dft", "known_error": "In our tests of r²SCAN on nine mostly stiff crystals without moments, the gap's dE/d ln V was on average 1.0 eV from the measured one and its dE/dP 7 meV per GPa, though a soft crystal's error per GPa can be many times that, and those tests say nothing of a magnet's slopes."}, "notes": ["Its molecules, chains or layers are only weakly bound to one another, so the modulus, and any slope per GPa, is rough.", "The slopes leave out spin–orbit coupling, which can change them.", "The remaining notes are on the crystal's structure and ground state.", "r²SCAN binds trivalent Yb too weakly, by about 0.6 eV for each Yb atom beyond its usual error, and divalent YbCl₂ by 0.4, in our tests against measurement. It also puts Yb's filled 4f levels too high, which narrows the gap of a compound of divalent Yb or closes it.", "Beside the open 4f shell of trivalent Ce, Eu or Yb, the gap in r²SCAN+rVV10 usually opens at the 4f levels, and was 4 to 8 times too narrow in our tests on five oxides.", "r²SCAN+rVV10 can choose the wrong magnetic order, or give one to a crystal that really has none."], "caution": "Some of these results are doubtful; see the notes after them.", "structure": {"cell": {"a": 5.436, "b": 8.087, "c": 9.126, "alpha": 82.49, "beta": 91.35, "gamma": 77.77}, "sites": [["Yb", "2i", 0.3064, 0.3294, 0.0082], ["Cu", "1a", 0, 0, 0], ["Cu", "2i", 0.3976, 0.0929, 0.7023], ["Te", "2i", 0.1773, 0.6773, 0.2477], ["Te", "2i", 0.1942, 0.7357, 0.7443], ["Cl", "2i", 0.2413, 0.9597, 0.4177], ["Cl", "2i", 0.271, 0.3535, 0.5625], ["O", "2i", 0.03, 0.1816, 0.1129], ["O", "2i", 0.0665, 0.5223, 0.1355], ["O", "2i", 0.1225, 0.1538, 0.8344], ["O", "2i", 0.3664, 0.7927, 0.115], ["O", "2i", 0.4085, 0.551, 0.8637], ["O", "2i", 0.4407, 0.8581, 0.7892]], "relaxed_in": "r²SCAN+rVV10", "starting_structure": "a calculated one from the Materials Project"}, "values": {"gap_slope_with_pressure_meV_per_GPa": 9.3, "gap_slope_with_log_volume_eV": -0.39, "least_direct_gap_slope_with_log_volume_eV": -0.37, "log_moment_slope_with_log_volume": 0.02, "hydrostatic_bulk_modulus_GPa": 41.7}, "ground_state": {"method": "r²SCAN+rVV10", "program": "dft", "energy_above_hull_meV_per_atom": 0, "band_gap_eV": 0.4, "band_gap_with_spin_orbit_eV": 0.44, "magnetic_order": "antiferromagnetic"}, "notes_on_the_results": {"notes": ["With 1% less and more volume (steps of 0.01 in ln V), and the shape and atoms relaxed, in the same magnetic order, the pressure changes by +0.44 and −0.40 GPa, which is a bulk modulus of 41.7 GPa. Each 1% of volume changes a by 0.11%, b by 0.18% and c by 0.74%, and the angles too.", "The r²SCAN+rVV10 gap changes by +4 meV when squeezed and by −4 meV when stretched, so dE/d ln V is −0.39 eV and dE/dP is 9.3 meV per GPa.", "The gap stays direct, so the least direct gap has nearly the same slope.", "The integral of the spin density's size, which is 0.20 μB per atom, changes by −0.02% when squeezed and by +0.01% when stretched, so d ln m/d ln V is 0.02.", "Its elastic constants didn't settle whether the structure is mechanically stable, and these results are for it with its symmetry kept.", "A slope of under 1 eV in the volume is within the method's error, so even its sign is unsure.", "The remaining notes are on the crystal's structure and ground state.", "The ground state's band edges weren't searched for again with spin–orbit coupling, so its gap with that may be too wide."]}, "run_times": {"this_property": ["r²SCAN+rVV10 relaxation in a fixed cell, 10 runs (50 atoms, 48 k-points, spin-polarised): from 7.2 min (1 step) to 30 min (9 steps) on 16 vCPUs, summing to 2.8 h.", "r²SCAN+rVV10 relaxation in a fixed cell (50 atoms, 48 k-points, spin-polarised, 7 steps): 41 min on 32 vCPUs (AMD EPYC).", "r²SCAN+rVV10 relaxation in a fixed cell, with its SCF unconverged (50 atoms, 48 k-points, spin-polarised): 8.8 min on 16 vCPUs (AMD EPYC).", "r²SCAN+rVV10 single point with band energies, 3 runs (50 atoms, 48 k-points, spin-polarised): from 95 s (bands at 41 k-points) to 1.8 min (bands at 52 k-points) on 16 vCPUs (AMD EPYC), summing to 5.2 min.", "Together these used 71 vCPU-hours."]}}